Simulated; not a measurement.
{"formula": "SnS2", "space_group": "Fd-3m", "property": "refractive index and optical absorption", "method": {"name": "r²SCAN by independent particles, moved to HSE06's gap, without excitons, local fields, phonons or spin–orbit coupling", "program": "dft", "known_error": "In our tests on 54 crystals with direct gaps over 1.2 eV, it missed the refractive index measured below the gap by 3% on average, while Abbe numbers were about a quarter too high, and absorption near the edge was often only half the measured."}, "notes": ["The onsets share the error of HSE06's gap. In our tests on 150 semiconductors to which it gave 1 to 4 eV, HSE06 missed the measured gap by 0.3 eV on average, and was up to about 1 eV too narrow in ionic ones.", "The remaining notes are on the crystal's structure and ground state.", "The gap in r²SCAN is typically 20 to 30% too narrow, by our tests."], "caution": "Some of these results are doubtful; see the notes after them.", "structure": {"origin_choice": 2, "cell": {"a": 10.44}, "sites": [["Sn", "16c", 0, 0, 0], ["S", "32e", 0.2469, 0.2469, 0.2469]], "relaxed_in": "r²SCAN", "starting_structure": "a calculated one from the Materials Project"}, "values": {"refractive_index_at_long_wavelengths": 2.57, "electronic_permittivity": 6.6, "refractive_index_at_589_nm": 2.74, "abbe_number": null, "onset_of_direct_absorption_at_1_per_μm_eV": 2.81, "onset_above_band_gap_eV": 0.73, "onset_of_direct_absorption_at_10_per_μm_eV": 3.47, "direct_absorption_at_589_nm_per_μm": 0, "efficiency_of_an_ideal_solar_cell_0.5_μm_thick_by_direct_absorption_percent": 6.9}, "measured": ["Measured on SnS2 (P-3m1): electronic permittivity 7.6 (in the basal plane, infrared reflectivity).", "Measured on SnS2 (P-3m1): electronic permittivity 5.7 (along c, infrared reflectivity).", "Measured on SnS2 (P-3m1): electronic permittivity 7.6 (in the basal plane).", "Measured on SnS2 (CdI2 type, P-3m1): refractive index 2.72 (single crystal, at 2100 nm, in the basal plane, 300 K, reflectivity).", "Measured on SnS2 (P-3m1): refractive index 2.16 (along c).", "Measured on SnS2 (P-3m1): refractive index 2.85 (at 589 nm, middle principal value)."], "ground_state": {"method": "r²SCAN", "program": "dft", "energy_above_hull_meV_per_atom": 0, "magnetic_order": "none"}, "notes_on_the_results": {"notes": ["Every transition is moved up by 0.59 eV, which makes the least direct gap 2.20 eV, as in HSE06. The band gap in HSE06 is 2.07 eV, and without phonons nothing is absorbed between the two.", "The transition across r²SCAN's least direct gap, at Γ, is forbidden or nearly so: its Kane energy 2|p|²/m is under 0.01 eV. The first transition at that point whose mean Kane energy is 1 eV or more lies 0.87 eV higher.", "Direct absorption that is under 1 per μm, but can still matter in a thick piece, begins at the least direct gap of 2.20 eV.", "Up to 9 eV, the mean ε₂, smoothed, has peaks of 12 at 5.3 eV, 13 at 6.6 eV and 14 at 7.3 eV.", "The index rises by 0.1582 from 656 to 486 nm, for an Abbe number of 11.0, which doesn't count, since the crystal absorbs at or near those wavelengths.", "Sunlight (AM1.5G) offers 13.0 mA/cm² above the band gap of 2.07 eV, of which a film 500 nm thick on a mirror, with no reflection at its front, absorbs 4.3. With only the radiative loss of a perfect absorber with that gap, a film's efficiency would be 6.9%."]}, "run_times": {"this_property": ["HSE06 single point (12 atoms, 3×3×3 k-mesh): 9 s on 16 vCPUs (AMD EPYC).", "HSE06 single point with band energies (12 atoms, 3×3×3 k-mesh, bands at 1 k-point): 12 s on 16 vCPUs (AMD EPYC).", "r²SCAN single point with independent-particle optics, 2 runs (12 atoms, 4×4×4 k-mesh): 7 s (1 k-point for the optics, 21 empty bands) and 52 s (53 empty bands) on 4 vCPUs (AMD EPYC).", "Together these used 9.5 vCPU-minutes."]}}